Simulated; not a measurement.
{"title": "N₂H₄(g) → N₂H₃* + H*, at two bonded surface atoms (bare Ga and bare N) on GaN(11-20)", "sort": "dissociative adsorption", "process": "epitaxy on GaN from the vapour, or its doping, pretreatment or contamination", "equation": "N₂H₄(g) → N₂H₃* + H*", "surface": "GaN(11-20): the unreconstructed a-plane. It is clean. The site is two bonded surface atoms (Ga and N), which are bare. In the equation, * marks a group on the surface.", "molecules": ["hydrazine"], "series": [{"series": "dissociative adsorption, as the reaction changes (crystal: GaN; face: (11-20); cover of the other sites: none; at two bonded surface atoms (bare Ga and bare N))", "what_changes": "the reaction", "here": "N₂H₄(g) → N₂H₃* + H*"}, {"series": "dissociative adsorption, as the face changes (reaction: N₂H₄(g) → N₂H₃* + H*; crystal: GaN; cover of the other sites: none)", "what_changes": "the face", "here": "(11-20), at two bonded surface atoms (bare Ga and bare N)"}, {"series": "dissociative adsorption, as the crystal changes (reaction: N₂H₄(g) → N₂H₃* + H*; face: (11-20); cover of the other sites: none; site: two bonded surface atoms)", "what_changes": "the crystal", "here": "GaN, at two bonded surface atoms (bare Ga and bare N)"}], "method": {"slab": "The slab has 5 atomic layers, and was built at the bulk's r²SCAN+rVV10 lattice constants. Its lowest layer is held, as is the underside's ending of H. The top's reconstruction and cover were chosen, and weren't tested against others. For this record DFT relaxed all but the 32 held atoms of the slab's 96 (Ga₄₀N₄₀H₁₆), in a periodic cell of 11.01 by 10.35 Å at 90° (1.14 nm²) that is 22.5 Å high. Any DFT that went into making the slab beforehand, as for its lattice constants, was done in our DFT code, another plane-wave PAW code.", "dft": "Plane-wave PAW DFT in VASP 6.6.1, with a cutoff of 500 eV, a 2×2 mesh of k-points shifted from Γ by 0.5 and 0.5 of a step, Gaussian smearing of 0.02 eV and a dipole correction. Each gas is one molecule in a box, at the same cutoff. The PAW datasets are VASP's Ga_d, H_GW and N_GW_new, whose projectors are applied in real space on slabs. Structures were converged on r²SCAN+rVV10's own forces, to 0.03 eV/Å unless a doubt says otherwise, by our optimiser, in which a learned potential only chooses the next point. Each energy is then a single point from a fresh start, with its total moment held at a whole number. Where a closed shell on a slab had orbitals that polarise easily, or a narrow gap, a start with opposed moments was tried too, and a triplet if that won, if the gap was narrow or, in r²SCAN+rVV10, if one atom had filled and empty levels close together. A molecule with a small gap was tried at other total moments. Other methods began from r²SCAN+rVV10's moments, and on a slab kept an open shell's total. The lowest state is given, and that search can miss a lower one. The values in HSE06-D3(BJ), rev-vdW-DF2 and RPBE are such single points on r²SCAN+rVV10's structures, and not those methods' own minima or saddles. RPBE has no dispersion term, so can put a state that dispersion binds, as it does a large adsorbed molecule, far too high. Short launches in RPBE start each run, seed its spins, and print the charges of r²SCAN+rVV10's orbitals, which they then hold still. Their energies and forces, of which VASP can warn, aren't used.", "search": "Paths were searched with the potential PET-MAD (PET-MAD-S 1.6, learned from r²SCAN without spin), with D3(BJ) added. From 2 choices of reacting atoms it relaxed 108 poses with the bonds half made, tried to climb from 16 of them to saddles, and drove the bonds from 10 other starts, and found 18 paths, repeats included. The choices were of these sorts: N₂H₃ goes to the Ga atom and H to the N atom; N₂H₃ goes to the N atom and H to the Ga atom. 3 of the lowest paths were then tried in DFT. The record gives one that runs downhill from the gas if there is one, and otherwise the lowest, preferring those without side reactions. Each saddle has a negative curvature in DFT, and was followed down on both sides. A lower path, or another reaction altogether, may exist. Any barrier between the gas and the path's start wasn't searched for in DFT.", "zero_point_terms": "They are harmonic, from the vibrations of 12 atoms at and around the reacting bonds, with all the others held. Each is for r²SCAN+rVV10's own states, and needn't suit a method whose value is between others. DFT's are from central differences of 0.03 Å, which soften the turning of an X–H, so that a free H₂'s or HF's reads up to about 200i cm⁻¹. "}, "known_errors": ["This sort of step missed our check against measurements. Against 3 measured activation energies of hydrides' and HCl's sticking on Si(001) and Ge(001), with zero-point terms added and the lowest of our mechanisms for each, r²SCAN+rVV10 was off by 0.33 eV on average (98% of their mean size), and too low in each. On the same structures the error was 0.26 eV (77%) in HSE06-D3(BJ), 0.21 eV (62%) in rev-vdW-DF2, 0.19 eV (57%) in RPBE. An apparent activation energy of sticking is only a rough measure of the saddle's energy from the gas. These checks, and any counts of repeated searches, are from calculations in our DFT code, another code. On our DFT code's structures for 81 cases, VASP's barriers and energies differed from that code's by a mean 0.016 eV in r²SCAN+rVV10 (1.4% of their mean size), by 0.009 eV or less in HSE06-D3(BJ) and RPBE (under 1%), and by 0.031 eV in rev-vdW-DF2 (3%). In the 38 quickest of 64 cases that were repeated whole, r²SCAN+rVV10's values differed by a median 0.013 eV (1%). But three of those searches ended with another path or site, and had values up to fourfold, or 1.5 eV, apart.", "In 94 random steps of this kind, a second search with two to four times the tries found a path more than 0.1 eV lower, or one with no barrier, in 6, where barriers averaged 1.0 eV. Six slower ones hadn't ended, and neither search can find a mechanism that wasn't among its routes.", "In our DFT code, a finer k-mesh moved barriers and reaction energies by under 0.01 eV on average (under 1%), and by 0.17 eV at most.", "Energies are electronic ones, extrapolated to no smearing, with no zero-point, thermal or entropy terms and no spin–orbit coupling. They hold for this slab and coverage, and the slab's size wasn't varied for this case."], "reacting_bonds": {"site_and_mechanism": "N₂H₃ goes to the Ga atom and H to the N atom", "bonds_to_form": ["N98–Ga10", "H99–N7"], "bonds_to_break": ["N98–H99"]}, "outcome": "One saddle was found on the path.", "values": [{"quantity": "barrier", "definition": "The energy of the saddle less that of the path's start.", "eV": {"r²SCAN+rVV10": 1.68, "HSE06-D3(BJ)": 1.64, "rev-vdW-DF2": 1.62, "RPBE": 1.34}, "agreement": "The slab's 3 methods with dispersion span 0.06 eV, or 4% of r²SCAN+rVV10's value.", "zero_point_term_to_add_eV": {"r²SCAN+rVV10": -0.12}}, {"quantity": "saddle's energy from the gas", "definition": "The energy of the saddle less that of the reactants apart. It's negative where the saddle lies below the gas's level.", "eV": {"r²SCAN+rVV10": -0.47, "HSE06-D3(BJ)": -0.4, "rev-vdW-DF2": -0.36, "RPBE": 0.26}, "agreement": "The slab's 3 methods with dispersion agree on the sign, and span 0.11 eV, or 23% of r²SCAN+rVV10's value. RPBE, without dispersion, has the opposite sign to r²SCAN+rVV10.", "zero_point_term_to_add_eV": {"r²SCAN+rVV10": -0.07}}, {"quantity": "reverse barrier", "definition": "The energy of the saddle less that of the path's end.", "eV": {"r²SCAN+rVV10": 1.65, "HSE06-D3(BJ)": 1.61, "rev-vdW-DF2": 1.57, "RPBE": 1.33}, "agreement": "The slab's 3 methods with dispersion span 0.08 eV, or 5% of r²SCAN+rVV10's value.", "zero_point_term_to_add_eV": {"r²SCAN+rVV10": -0.12}}, {"quantity": "adsorption energy", "definition": "The energy of the path's start less that of the reactants apart. It's negative where the gas binds, before it reacts. Only places near the reacting sites were searched.", "eV": {"r²SCAN+rVV10": -2.15, "HSE06-D3(BJ)": -2.04, "rev-vdW-DF2": -1.98, "RPBE": -1.08}, "agreement": "The slab's 3 methods with dispersion agree on the sign, and span 0.17 eV, or 8% of r²SCAN+rVV10's value. RPBE, without dispersion, has the same sign as r²SCAN+rVV10.", "zero_point_term_to_add_eV": {"r²SCAN+rVV10": 0.06}}, {"quantity": "reaction energy", "definition": "The energy of the path's end less that of the reactants apart. It's negative where the step releases energy. The product is the minimum in which this path ends, and may not be the lowest.", "eV": {"r²SCAN+rVV10": -2.13, "HSE06-D3(BJ)": -2.01, "rev-vdW-DF2": -1.94, "RPBE": -1.07}, "agreement": "The slab's 3 methods with dispersion agree on the sign, and span 0.19 eV, or 9% of r²SCAN+rVV10's value. RPBE, without dispersion, has the same sign as r²SCAN+rVV10.", "zero_point_term_to_add_eV": {"r²SCAN+rVV10": 0.06}}], "rate_constants": {"about": "log₁₀ of rates in s⁻¹ over one saddle at one site, by harmonic transition-state theory. Each takes its method's energies, and r²SCAN+rVV10's quantum vibrations of the atoms that the zero-point terms cover, with those under 50 cm⁻¹ raised to that. The spread is that of the methods with dispersion. It isn't the whole error, since tunnelling, other paths, anharmonic motion and the other atoms' entropy are left out. None is given where a barrier is too low for the theory, or from a molecule that the method binds by under 3kT. They haven't been checked against measurements, and aren't rates of growth or etching.", "tables": [{"of": "From the gas over the saddle. It's for a free site and an ideal gas at 1 Torr, and holds while adsorbed molecules mostly desorb again. None is given where they would mostly fill the site.", "rates": [{"celsius": 700, "log10_per_second": {"r²SCAN+rVV10": 4.4, "HSE06-D3(BJ)": 4.0, "rev-vdW-DF2": 3.8, "RPBE": 0.6}, "spread_in_decades": 0.6}, {"celsius": 900, "log10_per_second": {"r²SCAN+rVV10": 4.1, "HSE06-D3(BJ)": 3.7, "rev-vdW-DF2": 3.6, "RPBE": 0.9}, "spread_in_decades": 0.5}, {"celsius": 1100, "log10_per_second": {"r²SCAN+rVV10": 3.8, "HSE06-D3(BJ)": 3.6, "rev-vdW-DF2": 3.4, "RPBE": 1.1}, "spread_in_decades": 0.4}]}, {"of": "From the path's start over the saddle. The molecule can desorb instead, so this doesn't rank gases by how readily they react.", "rates": [{"celsius": 700, "log10_per_second": {"r²SCAN+rVV10": 6.0, "HSE06-D3(BJ)": 6.2, "rev-vdW-DF2": 6.3, "RPBE": 7.8}, "spread_in_decades": 0.3}, {"celsius": 900, "log10_per_second": {"r²SCAN+rVV10": 7.5, "HSE06-D3(BJ)": 7.6, "rev-vdW-DF2": 7.7, "RPBE": 8.9}, "spread_in_decades": 0.2}, {"celsius": 1100, "log10_per_second": {"r²SCAN+rVV10": 8.5, "HSE06-D3(BJ)": 8.6, "rev-vdW-DF2": 8.7, "RPBE": 9.8}, "spread_in_decades": 0.2}]}, {"of": "Backwards from the path's end over the saddle.", "rates": [{"celsius": 700, "log10_per_second": {"r²SCAN+rVV10": 6.0, "HSE06-D3(BJ)": 6.2, "rev-vdW-DF2": 6.4, "RPBE": 7.7}, "spread_in_decades": 0.4}, {"celsius": 900, "log10_per_second": {"r²SCAN+rVV10": 7.4, "HSE06-D3(BJ)": 7.6, "rev-vdW-DF2": 7.8, "RPBE": 8.8}, "spread_in_decades": 0.4}, {"celsius": 1100, "log10_per_second": {"r²SCAN+rVV10": 8.4, "HSE06-D3(BJ)": 8.6, "rev-vdW-DF2": 8.7, "RPBE": 9.6}, "spread_in_decades": 0.3}]}]}, "notes": ["HSE06-D3(BJ)'s exact exchange is on VASP's coarser grid (PRECFOCK = Fast). "], "states": {"about": "All of these are r²SCAN+rVV10's, unless a key names another method. An atom's number is its place in the cell, and a bonded neighbour is any atom within about 1.3 times the sum of the covalent radii, which at a saddle can be a mere contact. Energies count from the surface before the step, with any arriving gas far away. An imaginary wavenumber is from DFT's curvature along a direction that the optimiser's model gave, so its size is roughly a lower limit. Stiff vibrations are the harmonic ones above 1300 cm⁻¹, of the atoms around the reacting bonds alone. A slab's gap and edges are those of the whole thin slab at its k-points, surface states and underside included, so they aren't the material's own. Those points omit Γ, so they can overstate even the slab's gap, and serve only to compare states. Where a molecule has no bound empty level, its LUMO is a state of its box. The dipole is the whole cell's, and is positive where its positive end is on top. Bader's charges are from VASP's smooth valence density, in basins that critic2 found, and in tests lay up to 0.23 e from those of our DFT code (about 6% of Si's, and 10% of H's). ", "in_order": [{"state": "the surface before the step", "is": "a minimum", "bonded_neighbours_Å": {"N7": "Ga5 1.84, Ga10 1.86, Ga25 1.92", "Ga10": "N12 1.84, N7 1.86, N24 1.92"}, "bader_charges_e": {"N7": -1.52, "Ga10": 1.51}, "gap_eV": {"r²SCAN+rVV10": 3.1, "HSE06-D3(BJ)": 3.96}, "band_edges_from_the_vacuum_eV": {"r²SCAN+rVV10": {"highest_filled": -6.22, "lowest_empty": -3.12}, "HSE06-D3(BJ)": {"highest_filled": -6.66, "lowest_empty": -2.7}}, "dipole_e_Å": 0.04}, {"state": "the arriving gas", "is": "a molecule of N₂H₄", "lengths_Å": {"N98–H99": 1.01}, "stiff_vibrations_per_cm": [1331, 1667, 1681, 3417, 3431, 3526, 3533], "bonded_neighbours_Å": {"N98": "H99 1.01, H100 1.02, N97 1.44", "H99": "N98 1.01"}, "bader_charges_e": {"N98": -0.8, "H99": 0.41}, "homo_lumo_gap_eV": {"r²SCAN+rVV10": 5.73, "HSE06-D3(BJ)": 6.29}}, {"state": "the path's start", "is": "a minimum", "energy_eV": -2.15, "lengths_Å": {"N98–Ga10": 2.23, "H99–N7": 3.85, "N98–H99": 1.02}, "bonded_neighbours_Å": {"N7": "Ga5 1.83, Ga10 1.89, Ga25 1.92", "Ga10": "N12 1.88, N7 1.89, N24 1.95, N98 2.23", "N98": "H99 1.02, H100 1.07, N97 1.47, Ga10 2.23", "H99": "N98 1.02"}, "bader_charges_e": {"N7": -1.54, "Ga10": 1.6, "N98": -0.92, "H99": 0.45, "sum over the atoms from the gas": 0.1}, "gap_eV": {"r²SCAN+rVV10": 3.02, "HSE06-D3(BJ)": 3.87}, "dipole_e_Å": 0.69, "other_bonds_since_the_reactants": "Ga6–N97 formed"}, {"state": "the saddle", "is": "a saddle", "energy_eV": -0.47, "lengths_Å": {"N98–Ga10": 1.97, "H99–N7": 1.28, "N98–H99": 1.39}, "angles_deg": {"H99–N98–Ga10": 70, "N98–H99–N7": 138}, "imaginary_wavenumber_per_cm": 1363, "stiff_vibrations_per_cm": [1395, 1481, 1626, 1681, 3342, 3437, 3452], "bonded_neighbours_Å": {"N7": "H99 1.28, Ga5 1.85, Ga25 1.92, Ga10 2.03", "Ga10": "N12 1.87, N24 1.94, N98 1.97, N7 2.03, H99 1.99", "N98": "H100 1.02, N97 1.45, Ga10 1.97", "H99": "N7 1.28, Ga10 1.99"}, "bader_charges_e": {"N7": -1.56, "Ga10": 1.61, "N98": -0.92, "H99": 0.47, "sum over the atoms from the gas": 0.0}, "gap_eV": {"r²SCAN+rVV10": 2.33, "HSE06-D3(BJ)": 3.34}, "dipole_e_Å": 0.11}, {"state": "the path's end", "is": "a minimum", "energy_eV": -2.13, "lengths_Å": {"N98–Ga10": 1.95, "H99–N7": 1.02, "N98–H99": 3.62}, "stiff_vibrations_per_cm": [1310, 1475, 1611, 2955, 3392, 3439, 3441], "bonded_neighbours_Å": {"N7": "H99 1.02, Ga5 1.90, Ga25 2.00, Ga10 2.04", "Ga10": "N12 1.90, N98 1.95, N24 1.96, N7 2.04", "N98": "H100 1.02, N97 1.48, Ga10 1.95", "H99": "N7 1.02"}, "bader_charges_e": {"N7": -1.49, "Ga10": 1.64, "N98": -0.91, "H99": 0.43, "sum over the atoms from the gas": -0.04}, "gap_eV": {"r²SCAN+rVV10": 2.34, "HSE06-D3(BJ)": 3.27}, "dipole_e_Å": 0.32, "other_bonds_since_the_reactants": "Ga6–N97 formed"}]}, "structures": {"about": "Positions in Å of the reacting groups and the atoms that hold them, with the vacuum along +z. The slab is periodic in its plane, so two bonded atoms may be printed a cell apart. The minima and saddles are r²SCAN+rVV10's.", "the path's start": "Ga5 4.73 2.74 13.45; Ga6 10.08 2.78 13.62; N7 4.65 4.55 13.68; Ga10 6.42 5.20 13.63; N12 6.49 7.08 13.70; N24 7.37 4.54 12.05; Ga25 3.71 5.19 12.14; N97 8.37 2.98 15.06; N98 7.93 4.38 15.05; H99 7.72 4.67 16.00; H100 8.81 4.87 14.69; H101 8.60 2.71 16.01; H102 7.55 2.41 14.67", "the saddle": "Ga5 4.75 2.71 13.43; Ga6 10.27 2.74 13.46; N7 4.55 4.54 13.68; Ga10 6.45 5.28 13.67; N12 6.44 7.15 13.65; N24 7.34 4.55 12.11; Ga25 3.65 5.21 12.13; N97 6.62 3.64 16.24; N98 6.16 4.84 15.56; H99 4.95 4.76 14.87; H100 6.43 5.64 16.14; H101 5.84 3.31 16.81; H102 6.77 2.94 15.52", "the path's end": "Ga5 4.73 2.64 13.44; Ga6 10.03 2.81 13.70; N7 4.69 4.52 13.67; Ga10 6.63 5.15 13.76; N12 6.48 7.04 13.70; N24 7.35 4.54 12.04; Ga25 3.70 5.22 12.07; N97 8.37 3.05 15.07; N98 7.74 4.39 15.18; H99 4.21 4.82 14.52; H100 8.55 5.02 15.18; H101 8.59 2.78 16.02; H102 7.60 2.43 14.73"}, "run_times": ["relaxations with the learned potential PET-MAD and D3(BJ) (96 atoms): 31 s on 8 vCPUs (Intel Xeon).", "search for the step's paths with the learned potential PET-MAD and D3(BJ) (102 atoms): 2,491 s on 16 vCPUs (AMD EPYC).", "r²SCAN+rVV10 relaxation in VASP, with the learned potential PET-MAD choosing the steps, 4 runs (96 to 102 atoms): 660 to 731 s each on 32 vCPUs (AMD EPYC, Intel Xeon).", "r²SCAN+rVV10 single point in VASP, after a rough start in RPBE, 7 runs (96 to 102 atoms): 457 to 830 s each on 32 vCPUs (AMD EPYC, Intel Xeon).", "r²SCAN+rVV10 relaxation of a molecule in VASP, with the learned potential PET-MAD choosing the steps (6 atoms): 156 s on 8 vCPUs (AMD EPYC).", "r²SCAN+rVV10 single point of a molecule in VASP, after a rough start in RPBE (6 atoms): 120 s on 8 vCPUs (AMD EPYC).", "r²SCAN+rVV10 search for saddles and their ends in VASP, with the learned potential PET-MAD choosing the steps (102 atoms): 10,625 s on 32 vCPUs (AMD EPYC).", "rev-vdW-DF2 single point of a molecule in VASP, after a rough start in RPBE (6 atoms): 33 s on 8 vCPUs (AMD EPYC).", "RPBE single point of a molecule in VASP, after a rough start in RPBE (6 atoms): 25 s on 8 vCPUs (AMD EPYC).", "HSE06-D3(BJ) single point of a molecule in VASP, after a rough start in RPBE (6 atoms): 34 s on 8 vCPUs (AMD EPYC).", "rev-vdW-DF2 single point in VASP, after a rough start in RPBE, 4 runs (96 to 102 atoms): 306 to 404 s each on 32 vCPUs (AMD EPYC, Intel Xeon).", "RPBE single point in VASP, after a rough start in RPBE, 4 runs (96 to 102 atoms): 241 to 428 s each on 32 vCPUs (AMD EPYC).", "HSE06-D3(BJ) single point in VASP, after a rough start in RPBE, 4 runs (96 to 102 atoms): 2,773 to 4,453 s each on 32 vCPUs (AMD EPYC).", "r²SCAN+rVV10 force constants by finite differences in VASP, 4 runs (96 to 102 atoms): 7,990 to 13,940 s each on 32 vCPUs (AMD EPYC, Intel Xeon).", "r²SCAN+rVV10 force constants by finite differences in VASP (6 atoms): 893 s on 8 vCPUs (AMD EPYC)."]}